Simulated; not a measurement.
{"material": "amorphous SiO₂/largely crystalline HfO₂ with an oxide layer of 50% Gd and 50% Yb", "family": "dipole layers between amorphous silica and largely crystalline hafnia", "design": {"dopant": "Gd", "codopant": "Yb", "share": 50}, "added_cations_1e14_per_cm2": {"Gd": 3.63, "Yb": 3.63}, "method": "Learned potentials made this structure. NEP89 quenched the two films, and PET-MAD relaxed them, and then, with every mass set to 25 u, melted the middle of the stack at 5000 K, held it at 3200 K for 4.5 ps, cooled it to 1400 K in 9 ps and then to 100 K, and relaxed it. r²SCAN in VASP at 420 eV (PAW, Γ point, dipole correction) then relaxed it for up to 12 steps, towards 0.12 eV/Å. Atoms tagged 0 stayed where the potentials put them, and those tagged 2 moved as one body. A threshold shift is the vacuum step of a blank, which is the same stack with a layer of HfO₂, less this stack's. The learned potential is poor for open 4f shells, so it melted Y in place of Gd, and only the DFT relaxation tells the two apart. There Gd is trivalent, with its 4f electrons held in the core, so their levels are left out of the gap. The learned potential is poor for open 4f shells, so it melted Lu in place of Yb, and only the DFT relaxation tells the two apart. There Yb is trivalent, with its 4f electrons held in the core, so their levels are left out of the gap. Our DFT code has no PAW file of Eu, Gd or Yb with 4f in the core, so VASP calculated these cells. The undoped ones are our DFT code's.", "check_against_measurements": "This method missed its check: for six elements, differences between mean shifts were 0.32 V off, where 0.25 was allowed and predicting no change gives 0.44. That supports a large change's direction, and not its size. The other quantities are unchecked. Measured with Gd alone, in other stacks: about −0.35 V from a cap of unknown dose, though +0.11 V without the gate's silicon overlayer (Caraveo-Frescas et al., Applied Physics Letters, 2012). No measured shift was compared for Yb.", "limits": "There is no silicon channel, gate metal or fixed charge, and the layer was put at the interface by hand. The potentials have no explicit long-range electrostatics. PET-MAD's energies favour large dipoles more than r²SCAN's do, so it probably exaggerates differences between layers. The slab's free faces can set its gap. The melt's height is fixed by an assumed volume for each oxide, which the added thickness mostly repeats.", "note": "This is one small glass. Its step scatters from glass to glass by 0.6 to 1.2 V, depending on the layer, so only the mean of many is a prediction. A state's shares are of its weight inside VASP's PAW spheres, and another division would give other shares.", "zero_of_the_shifts": "The blank only adds HfO₂ to HfO₂, which should shift nothing, yet its vacuum step lies 0.26 ± 0.05 V from that of the stack with no layer, for an unknown cause. So the zero of these shifts is unsure by about that much, and those from the blank were mostly more negative than the measured ones.", "threshold_shift_of_all_cells_V": {"mean": -0.424, "standard_error": 0.083, "cells": 128, "mean_from_the_stack_with_no_layer": -0.159}, "r2SCAN": {"vacuum_step_hafnia_less_silica_eV": -1.376, "slab_gap_eV": 4.163, "highest_filled_state_shares": {"O": 0.91, "Si": 0.0, "Hf": 0.06, "Yb": 0.02, "Gd": 0.0}, "lowest_empty_state_shares": {"O": 0.14, "Si": 0.0, "Hf": 0.85, "Yb": 0.0, "Gd": 0.0}, "threshold_shift_V": 0.081, "largest_force_left_eV_per_angstrom": 0.081, "dopants": {"Gd": {"effective_coordination_number": 5.21, "oxygen_bond_angstrom": 2.305, "share_of_its_oxygens_on_Si": 0.42, "share_of_its_oxygens_on_Hf": 0.53}, "Yb": {"effective_coordination_number": 5.4, "oxygen_bond_angstrom": 2.201, "share_of_its_oxygens_on_Si": 0.53, "share_of_its_oxygens_on_Hf": 0.47}}, "Si_O_Si_bridges": 42, "oxygens_on_one_Si": 12, "O_O_bonds": 0}, "structure_from_the_learned_potentials": {"cell_angstrom": [10.5, 10.5, 29.0], "elements": "O O Si O O O O Si O O O Si O O O Si O Si Si O O O O O O O Si O Si Si O O O Si O O Si O Si O Si O O O O Si O O Si O Si O O O O Si O O Si O O Si Si O O Si Si O Si Si O O O O Hf O O O O O O O O O Hf Hf O Hf Hf O O Hf O Hf O O O Hf O Hf Hf O O O O O O Hf Hf O O O Hf Hf O O Hf O Hf O O Hf O O O Hf O O O O Hf Hf O Hf O O O Hf O O O O Hf Hf O O Yb Yb O Gd O Yb O Gd O O Gd O O Gd O Yb O O", "tags": "10001001100001100100101100100110101011111001100111110011100001001111001122121112221222121112211211212121222122111212121122221221111222112111212111111111111111111111", "positions_angstrom": [[6.461, 9.058, 9.891], [10.329, 9.98, 5.456], [3.38, 1.358, 6.159], [6.757, 5.049, 8.353], [0.806, 9.361, 9.932], [6.169, 8.656, 5.656], [4.841, 9.188, 7.838], [5.453, 9.964, 14.555], [5.323, 5.004, 13.072], [3.032, 5.545, 5.231], [8.821, 7.913, 5.532], [7.364, 7.682, 6.199], [7.902, 3.769, 6.384], [8.431, 7.395, 10.305], [3.184, 2.213, 10.448], [0.332, 0.782, 6.274], [10.494, 8.426, 7.564], [4.168, 2.085, 9.172], [10.331, 9.633, 8.653], [9.469, 2.91, 8.38], [9.446, 4.047, 10.888], [4.723, 3.605, 8.98], [5.103, 5.655, 10.483], [5.25, 0.885, 9.45], [10.488, 4.592, 6.676], [1.016, 7.548, 5.265], [10.31, 3.429, 9.654], [3.54, 8.05, 5.893], [9.413, 3.357, 6.819], [4.369, 5.72, 11.951], [1.584, 2.899, 12.643], [0.295, 0.471, 7.878], [0.614, 2.193, 10.268], [10.304, 8.426, 5.934], [2.835, 5.412, 12.03], [1.853, 0.997, 5.839], [1.094, 9.542, 11.537], [5.413, 8.44, 15.23], [3.884, 8.812, 12.03], [7.469, 2.747, 15.238], [1.835, 1.999, 11.324], [9.912, 2.078, 5.952], [6.963, 6.157, 5.896], [6.848, 3.664, 10.498], [0.828, 4.61, 9.154], [3.625, 4.202, 5.997], [1.872, 6.428, 7.396], [2.283, 8.566, 12.164], [7.798, 8.449, 9.258], [4.045, 9.313, 10.494], [5.854, 4.545, 9.591], [4.629, 7.364, 12.326], [3.558, 1.579, 7.766], [3.666, 2.724, 5.307], [9.762, 3.854, 14.193], [5.117, 9.761, 9.356], [0.605, 9.687, 18.021], [4.324, 0.111, 5.692], [2.386, 6.914, 5.913], [5.187, 4.408, 6.364], [7.48, 7.823, 7.799], [8.674, 6.976, 11.865], [4.714, 9.126, 6.237], [2.556, 3.998, 7.22], [10.162, 6.63, 12.254], [7.96, 4.064, 11.572], [8.632, 2.691, 14.093], [1.816, 0.477, 11.827], [6.7, 4.818, 6.742], [1.29, 4.928, 7.632], [7.762, 5.594, 12.097], [8.793, 9.718, 9.097], [6.389, 5.678, 23.705], [1.139, 8.432, 21.944], [4.567, 9.756, 19.334], [1.131, 5.704, 21.753], [6.36, 4.736, 19.85], [3.662, 4.125, 19.84], [1.785, 1.804, 18.493], [4.643, 8.434, 21.933], [4.642, 0.459, 21.748], [6.39, 0.428, 23.7], [10.245, 9.454, 12.347], [2.887, 5.679, 23.699], [9.892, 9.552, 22.242], [8.137, 1.715, 23.337], [7.073, 2.124, 18.841], [8.138, 6.964, 23.335], [1.01, 0.369, 19.606], [2.709, 3.15, 15.796], [2.605, 6.929, 19.901], [4.639, 1.716, 23.331], [4.638, 3.182, 21.942], [4.431, 7.57, 16.839], [5.134, 7.799, 18.825], [9.889, 8.116, 23.769], [9.905, 8.474, 15.542], [8.094, 0.644, 19.671], [6.387, 8.119, 23.756], [1.187, 8.866, 16.325], [4.639, 6.969, 23.326], [9.406, 1.259, 14.103], [6.387, 2.869, 23.766], [7.984, 6.998, 17.979], [1.135, 3.18, 21.941], [9.886, 5.675, 23.705], [8.145, 8.429, 21.944], [2.6, 5.113, 16.28], [9.884, 4.298, 22.235], [9.886, 2.867, 23.762], [4.052, 5.716, 17.764], [10.026, 4.526, 20.066], [8.262, 5.56, 19.39], [2.886, 4.3, 22.235], [9.618, 7.08, 19.944], [2.892, 8.118, 23.756], [0.872, 6.13, 19.481], [9.892, 0.426, 23.714], [0.093, 3.156, 18.278], [7.034, 10.31, 14.559], [2.886, 2.868, 23.762], [2.892, 9.551, 22.231], [8.145, 0.453, 21.757], [4.64, 5.704, 21.749], [1.03, 5.509, 15.121], [1.137, 1.715, 23.334], [2.894, 0.427, 23.698], [4.416, 5.865, 15.393], [2.75, 9.82, 20.131], [8.986, 4.542, 17.794], [4.335, 6.083, 19.692], [6.389, 4.3, 22.236], [8.136, 3.175, 21.942], [1.136, 6.966, 23.333], [9.717, 9.711, 20.108], [8.129, 10.172, 17.888], [8.136, 5.703, 21.753], [5.226, 3.093, 18.951], [7.315, 5.69, 15.214], [6.46, 9.894, 20.125], [1.134, 0.457, 21.753], [0.258, 7.169, 17.686], [6.396, 9.551, 22.231], [9.326, 8.456, 18.43], [3.778, 9.491, 17.448], [7.803, 2.944, 12.71], [8.991, 9.604, 13.946], [5.787, 4.213, 15.139], [1.773, 0.149, 15.58], [9.384, 5.828, 16.066], [4.633, 9.792, 13.133], [3.266, 1.208, 16.855], [2.552, 7.419, 16.273], [0.923, 2.091, 14.75], [5.318, 3.144, 17.003], [4.599, 1.177, 18.671], [6.887, 1.233, 16.633], [1.399, 4.764, 18.013], [4.922, 0.65, 15.538], [0.922, 5.079, 12.926], [7.892, 7.958, 12.932], [6.259, 6.888, 13.856], [10.31, 2.44, 16.552], [9.883, 1.719, 19.567]]}, "structure_after_r2SCAN": {"cell_angstrom": [10.5, 10.5, 29.0], "elements": "O O Si O O O O Si O O O Si O O O Si O Si Si O O O O O O O Si O Si Si O O O Si O O Si O Si O Si O O O O Si O O Si O Si O O O O Si O O Si O O Si Si O O Si Si O Si Si O O O O Hf O O O O O O O O O Hf Hf O Hf Hf O O Hf O Hf O O O Hf O Hf Hf O O O O O O Hf Hf O O O Hf Hf O O Hf O Hf O O Hf O O O Hf O O O O Hf Hf O Hf O O O Hf O O O O Hf Hf O O Yb Yb O Gd O Yb O Gd O O Gd O O Gd O Yb O O", "tags": "10001001100001100100101100100110101011111001100111110011100001001111001122121112221222121112211211212121222122111212121122221221111222112111212111111111111111111111", "positions_angstrom": [[6.456, 9.062, 9.893], [10.329, 9.98, 5.456], [3.38, 1.358, 6.159], [6.757, 5.049, 8.353], [0.816, 9.357, 9.912], [6.169, 8.656, 5.656], [4.841, 9.188, 7.838], [5.415, 9.907, 14.455], [5.248, 4.945, 12.948], [3.032, 5.545, 5.231], [8.821, 7.913, 5.532], [7.364, 7.682, 6.199], [7.902, 3.769, 6.384], [8.422, 7.377, 10.261], [3.197, 2.171, 10.434], [0.332, 0.782, 6.274], [10.494, 8.426, 7.564], [4.185, 2.079, 9.163], [10.331, 9.633, 8.653], [9.469, 2.91, 8.38], [9.442, 4.038, 10.886], [4.723, 3.605, 8.98], [5.121, 5.708, 10.401], [5.264, 0.878, 9.441], [10.488, 4.592, 6.676], [1.016, 7.548, 5.265], [10.311, 3.425, 9.65], [3.54, 8.05, 5.893], [9.413, 3.357, 6.819], [4.327, 5.706, 11.835], [1.608, 2.897, 12.588], [0.295, 0.471, 7.878], [0.618, 2.181, 10.24], [10.304, 8.426, 5.934], [2.794, 5.394, 11.796], [1.853, 0.997, 5.839], [1.068, 9.532, 11.518], [5.375, 8.38, 15.114], [3.843, 8.775, 11.966], [7.443, 2.705, 15.187], [1.841, 1.977, 11.287], [9.912, 2.078, 5.952], [6.963, 6.157, 5.896], [6.834, 3.656, 10.476], [0.822, 4.612, 9.154], [3.625, 4.202, 5.997], [1.872, 6.428, 7.396], [2.245, 8.545, 12.136], [7.79, 8.459, 9.248], [4.007, 9.285, 10.438], [5.854, 4.549, 9.572], [4.573, 7.329, 12.271], [3.558, 1.579, 7.766], [3.666, 2.724, 5.307], [9.709, 3.854, 14.151], [5.114, 9.757, 9.348], [0.562, 9.548, 17.866], [4.324, 0.111, 5.692], [2.386, 6.914, 5.913], [5.187, 4.408, 6.364], [7.48, 7.823, 7.799], [8.63, 6.982, 11.825], [4.714, 9.126, 6.237], [2.556, 3.998, 7.22], [10.118, 6.671, 12.234], [7.94, 4.059, 11.55], [8.605, 2.666, 14.049], [1.79, 0.467, 11.829], [6.7, 4.818, 6.742], [1.29, 4.928, 7.632], [7.73, 5.593, 12.06], [8.792, 9.723, 9.092], [6.362, 5.535, 23.512], [1.112, 8.289, 21.752], [4.545, 9.672, 19.197], [1.104, 5.561, 21.561], [6.317, 4.62, 19.705], [3.582, 4.032, 19.723], [1.731, 1.677, 18.341], [4.616, 8.291, 21.74], [4.614, 0.316, 21.555], [6.362, 0.285, 23.508], [10.206, 9.461, 12.3], [2.859, 5.536, 23.506], [9.864, 9.409, 22.05], [8.11, 1.572, 23.145], [6.994, 1.998, 18.788], [8.111, 6.821, 23.142], [0.968, 0.221, 19.428], [2.737, 3.087, 15.69], [2.548, 6.817, 19.718], [4.612, 1.574, 23.139], [4.61, 3.04, 21.75], [4.43, 7.481, 16.729], [5.076, 7.692, 18.716], [9.862, 7.974, 23.577], [9.857, 8.418, 15.429], [8.071, 0.515, 19.515], [6.36, 7.976, 23.564], [1.147, 8.735, 16.186], [4.612, 6.826, 23.134], [9.37, 1.232, 13.997], [6.36, 2.726, 23.574], [7.928, 6.871, 17.841], [1.108, 3.037, 21.749], [9.859, 5.532, 23.512], [8.118, 8.286, 21.752], [2.589, 5.037, 16.169], [9.857, 4.156, 22.042], [9.858, 2.724, 23.57], [4.048, 5.596, 17.632], [10.008, 4.393, 19.899], [8.219, 5.438, 19.23], [2.858, 4.157, 22.042], [9.583, 6.948, 19.766], [2.865, 7.976, 23.563], [0.826, 6.006, 19.306], [9.865, 0.284, 23.521], [0.076, 3.028, 18.147], [6.99, 10.272, 14.479], [2.859, 2.725, 23.569], [2.865, 9.408, 22.038], [8.117, 0.31, 21.564], [4.613, 5.561, 21.557], [1.077, 5.468, 14.974], [1.11, 1.572, 23.141], [2.866, 0.284, 23.506], [4.419, 5.803, 15.277], [2.713, 9.695, 19.949], [8.929, 4.391, 17.68], [4.277, 5.994, 19.545], [6.362, 4.157, 22.044], [8.108, 3.033, 21.75], [1.109, 6.823, 23.141], [9.69, 9.571, 19.939], [8.112, 10.058, 17.74], [8.109, 5.56, 21.56], [5.173, 3.002, 18.841], [7.243, 5.556, 15.074], [6.442, 9.763, 19.956], [1.107, 0.314, 21.56], [0.217, 7.044, 17.524], [6.368, 9.409, 22.039], [9.282, 8.319, 18.258], [3.861, 9.428, 17.303], [7.76, 2.943, 12.681], [8.93, 9.57, 13.881], [5.704, 4.093, 15.004], [1.762, 0.035, 15.507], [9.351, 5.61, 15.893], [4.598, 9.768, 13.038], [3.263, 1.127, 16.757], [2.551, 7.331, 16.228], [0.951, 1.974, 14.626], [5.285, 3.014, 16.896], [4.528, 1.104, 18.58], [6.83, 1.146, 16.543], [1.353, 4.651, 17.84], [4.865, 0.612, 15.395], [0.912, 5.079, 12.801], [7.818, 7.958, 12.867], [6.216, 6.803, 13.77], [10.269, 2.378, 16.405], [9.843, 1.57, 19.378]]}, "run_times": ["melt and quench of 2 cells with the learned potential PET-MAD, 64 runs (164 atoms): 2,868 to 4,470 s each on 4 vCPUs (AMD EPYC, Intel Xeon).", "r²SCAN relaxation in VASP, 128 runs (164 atoms): 917 to 5,126 s each on 16 vCPUs (AMD EPYC, Intel Xeon).", "HSE06 single point in VASP, 4 runs (164 atoms): 1,371 to 2,022 s each on 16 vCPUs (AMD EPYC, Intel Xeon)."]}